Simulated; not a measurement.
{"formula": "YWB4", "space_group": "Pbam", "property": "Seebeck coefficient against doping and temperature", "of": {"carriers": "electrons"}, "method": {"name": "Boltzmann equation at a constant relaxation time, on r²SCAN's bands with spin–orbit coupling", "program": "The DFT code and BoltzTraP2 26.3.1", "known_error": "In our tests on 18 doped crystals with gaps under 1 eV in r²SCAN, it missed 76 measured coefficients by 24 μV/K in the median, and nine in ten by under 100. Our checks add no k-points between the lines that a note describes, so a value can occasionally be off by several times what they show, above all where many bands cross near an edge, as in a supercell."}, "notes": ["Each mass is that of one parabolic band with as many electrons and the same conductivity or Seebeck coefficient. Those are of the electrons alone, and count the undoped crystal's own among them.", "The values without an axis are for grains of all orientations side by side.", "While one sign of carrier conducts, the coefficient depends on how the relaxation time changes with energy, and not on its length. The second set of values has scattering in proportion to the density of states, which in doped crystals missed measurements by more, nearly always falling short, and sometimes had the wrong sign.", "The highest power factor is sought among the dopings of 10¹⁷ to 10²¹ per cm³ that give the coefficient the carriers' own sign, and leave the Fermi level within 0.5 eV of the gap.", "Doping only moves the Fermi level in the static crystal's bands, which is crude at 10²¹ per cm³. Phonon drag and polarons are left out, and whether the crystal can be so doped or so heated isn't calculated.", "The remaining notes are on the crystal's structure and ground state.", "In an intermetallic compound, boride, carbide or silicide of a transition metal, the gap in r²SCAN can be too wide as well as too narrow."], "caution": "Some of these results are doubtful; see the notes after them.", "values": {"net_doping_per_cm3": [1e+18, 1e+19, 1e+20, 1e+21], "seebeck_coefficient_microvolt_per_K": {"300 K": [-536, -391, -207, -65], "600 K": [-38, -186, -281, -112], "900 K": [-70, -91, -217, -142]}, "seebeck_coefficient_with_scattering_by_density_of_states_microvolt_per_K": {"300 K": [-421, -312, -141, -41], "600 K": [102, -25, -215, -80], "900 K": [30, 14, -119, -108]}, "seebeck_coefficient_by_axis_microvolt_per_K": {"a": {"300 K": [-571, -397, -212, -64], "600 K": [-246, -329, -287, -111], "900 K": [-219, -231, -273, -141]}, "b": {"300 K": [-574, -387, -206, -73], "600 K": [-381, -403, -294, -118], "900 K": [-290, -296, -298, -146]}, "c": {"300 K": [-493, -388, -204, -62], "600 K": [113, -42, -268, -110], "900 K": [51, 31, -142, -140]}}, "conductivity_over_relaxation_time_1e18_per_ohm_m_s": {"300 K": [0.056, 0.52, 5.1, 44], "600 K": [0.95, 1.1, 4.7, 42], "900 K": [4.2, 4.2, 6.0, 38]}, "conductivity_over_relaxation_time_by_axis_1e18_per_ohm_m_s": {"a": {"300 K": [0.055, 0.52, 5.2, 47], "600 K": [0.68, 0.9, 4.9, 43], "900 K": [3.2, 3.3, 5.7, 39]}, "b": {"300 K": [0.037, 0.36, 3.4, 32], "600 K": [0.38, 0.55, 3.2, 30], "900 K": [1.9, 2.1, 3.8, 28]}, "c": {"300 K": [0.076, 0.69, 6.7, 54], "600 K": [1.8, 1.7, 6.1, 51], "900 K": [7.4, 7.3, 8.5, 47]}}, "undoped_seebeck_coefficient_microvolt_per_K": {"300 K": 59, "600 K": -20, "900 K": -68}, "undoped_seebeck_coefficient_with_scattering_by_density_of_states_microvolt_per_K": {"300 K": 248, "600 K": 114, "900 K": 32}, "undoped_seebeck_coefficient_by_axis_microvolt_per_K": {"a": {"300 K": -254, "600 K": -232, "900 K": -217}, "b": {"300 K": -530, "600 K": -375, "900 K": -290}, "c": {"300 K": 268, "600 K": 129, "900 K": 54}}, "undoped_conductivity_over_relaxation_time_1e18_per_ohm_m_s": {"300 K": 0.021, "600 K": 0.95, "900 K": 4.2}, "undoped_conductivity_over_relaxation_time_by_axis_1e18_per_ohm_m_s": {"a": {"300 K": 0.014, "600 K": 0.67, "900 K": 3.2}, "b": {"300 K": 0.0072, "600 K": 0.36, "900 K": 1.9}, "c": {"300 K": 0.041, "600 K": 1.8, "900 K": 7.4}}, "undoped_carriers_of_each_sign_per_cm3": {"300 K": 1.7e+17, "600 K": 9.8e+18, "900 K": 5.7e+19}, "fermi_level_above_the_conduction_band_bottom_eV": {"300 K": [-0.1, -0.04, 0.03, 0.16], "600 K": [-0.15, -0.13, -0.03, 0.14], "900 K": [-0.15, -0.15, -0.09, 0.12]}, "conductivity_mass_in_electron_masses": {"300 K": [0.54, 0.54, 0.55, 0.64], "600 K": [0.6, 0.6, 0.61, 0.68], "900 K": [0.67, 0.67, 0.67, 0.74]}, "seebeck_mass_in_electron_masses": {"300 K": [2.1, 2.1, 2.2, 2.2], "600 K": [2.2, 2.2, 2.2, 2.1], "900 K": [2.0, 2.0, 2.0, 1.9]}, "highest_power_factor_over_relaxation_time_1e10_W_per_m_K2_s": {"300 K": 26, "600 K": 58, "900 K": 79}, "doping_at_that_power_factor_per_cm3": {"300 K": 3e+20, "600 K": 5e+20, "900 K": 8e+20}, "seebeck_coefficient_at_that_power_factor_microvolt_per_K": {"300 K": -138, "600 K": -159, "900 K": -162}, "gap_of_these_bands_eV": 0.28}, "structure": {"cell": {"a": 6.03, "b": 11.653, "c": 3.62}, "sites": [["Y", "4g", 0.1272, 0.1494, 0], ["W", "4g", 0.1297, 0.4161, 0], ["B", "4h", 0.024, 0.693, 0.5], ["B", "4h", 0.1136, 0.5472, 0.5], ["B", "4h", 0.1341, 0.9681, 0.5], ["B", "4h", 0.214, 0.8139, 0.5]], "relaxed_in": "r²SCAN", "starting_structure": "a calculated one from the Materials Project"}, "ground_state": {"method": "r²SCAN", "program": "dft", "energy_above_hull_meV_per_atom": 0, "magnetic_order": "none"}, "notes_on_the_results": {"notes": ["The undoped crystal's own electrons and holes change the coefficient by 10 μV/K or more up to 10¹⁸ per cm³ at 300 K, up to 10¹⁹ at 600 K and up to 10²⁰ at 900 K, and the second set's often at heavier doping and lower temperature too. Those values hang on the gap, and on giving electrons and holes the same relaxation time. r²SCAN usually makes a gap too narrow. HSE06 gives these bands a gap of 0.44 eV.", "The bands have a gap of 0.28 eV, against a gap of 0.29 eV without spin–orbit coupling.", "Within 0.3 eV of their bottom, the conduction bands have minima at a point near k = (0.37, 0, 0.1) (4 valleys), at a point near k = (0, 0, 0.22) (2 valleys, 0.09 eV higher), at a point near k = (0.28, 0.5, 0.13) (4 valleys, 0.16 eV higher), at a point near k = (0.5, 0, 0.11) (2 valleys, 0.17 eV higher) and further off at other points. Here k is in the reciprocal axes of the conventional cell. Valleys with a barrier of under 15 meV between them count as one. Where two bands cross, the interpolation can make the crossing look like a valley.", "The sums count the calculated bands' states within 1.2 eV of the band edges, with BoltzTraP2's limit on the Fermi function's argument (fd._FD_XMAX) set to 60. For the second set, our script finds the mean squared velocity at each energy in bins of 0.005 meV, on up to eight randomly shifted k-meshes.", "BoltzTraP2 interpolated the bands from 721 k-points that symmetry leaves distinct, and misses further points near the edges by about 1 meV. The crystal's lattice planes lie up to 11.7 Å apart, so each k-point near a band edge was put on a line of 12 across the zone, at right angles to those planes. As a check, the sums were repeated with lines of half as many, and with a Fourier series that is smoother from one line to the next, and on a coarser mesh of the interpolated bands, each time with other random shifts. That changes the given tables of Seebeck coefficients and conductivities by 2% or less, with a coefficient's size taken as at least 86 μV/K and at most 500.", "The undoped values hang on the gap, and the coefficient above all on the assumption that electrons and holes have the same relaxation time. At 600 and 900 K the two sets disagree even in its sign, so the bands alone don't settle it."]}, "run_times": {"this_property": ["r²SCAN+SOC single point with band energies, 7 runs (24 atoms, 72 k-points): from 26 s (bands at 40 k-points) to 2.4 min (bands at 138 k-points) on 16 vCPUs, summing to 8.6 min.", "BoltzTraP2, band interpolation and Boltzmann transport, 4 runs (24 atoms, 12 bands): from 19 s to 48 s (both of those: 721 irreducible k-points) on 4 vCPUs (Intel Xeon), summing to 2.2 min.", "BoltzTraP2, band interpolation and search for valleys (24 atoms, 12 bands, 451 irreducible k-points): 14 s on 4 vCPUs (AMD EPYC).", "Together these used 2.5 vCPU-hours."]}}